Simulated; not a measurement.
{"formula": "Ba6ZnCo5Si6O24", "space_group": "P1", "property": "effective masses", "method": {"name": "r²SCAN+U without spin–orbit coupling or phonons, as the bare bands' conductivity masses, averaged over each edge's carriers at 300 K", "program": "The DFT code and BoltzTraP2 26.3.1"}, "notes": ["A carrier's mass is the harmonic mean over directions.", "The distance to the next band is the least at one k-point, among the states within 0.1 eV of the edge.", "A density-of-states mass is that of one band with both spins which would hold as many carriers.", "The moments are held in their order, which a real crystal may have lost at 300 K. Another order, even of nearly the same energy, can halve or double a heavy mass.", "Values are capped at 50 mₑ. A heavier mass is only rough, and the interpolation's noise can make it far too light.", "These masses can depend strongly on the U, and with the same U two codes differed by a quarter in one of our tests. Real carriers in such a crystal may hop as small polarons, which are left out.", "The remaining notes are on the crystal's structure and ground state.", "In our tests on oxides, the gap in r²SCAN with a U missed measured ones by 0.5 eV on average, and was about as often too wide as too narrow.", "r²SCAN+U can choose the wrong magnetic order, or give one to a crystal that really has none."], "caution": "Some of these results are doubtful; see the notes after them.", "values": {"electron_mass_mₑ": 0.59, "electron_masses_by_direction_mₑ": {"at 2° from the normal to the bc plane": 0.56, "at 15° from the normal to the ab plane": 0.59, "at 15° from b": 0.61}, "electron_density_of_states_mass_mₑ": 0.55, "effective_density_of_conduction_states_at_300_K_per_cm3": 1e+19, "conduction_bottom_at": "Γ", "distance_to_the_next_conduction_band_of_its_spin_eV": 0.15, "distance_to_the_conduction_bottom_of_the_other_spin_eV": 0.0, "hole_mass_mₑ": "over 50", "hole_masses_by_direction_mₑ": {"at 17° from [11−1]": 37, "at 3° from [101]": "over 50", "at 22° from [1−10]": "over 50"}, "hole_density_of_states_mass_mₑ": 15, "effective_density_of_valence_states_at_300_K_per_cm3": 1.4e+21, "valence_top_at": "Γ", "distance_to_the_next_valence_band_of_its_spin_eV": 0.0, "distance_to_the_valence_top_of_the_other_spin_eV": 0.03}, "structure": {"cell": {"a": 8.691, "b": 9.121, "c": 9.127, "alpha": 60.12, "beta": 89.98, "gamma": 90}, "sites": [["Ba", "1a", 0, 0, 0], ["Ba", "1a", 0.005, 0.3318, 0.3386], ["Ba", "1a", 0.0369, 0.6652, 0.6716], ["Ba", "1a", 0.5002, 0.332, 0.3358], ["Ba", "1a", 0.505, -0.0009, 0.0047], ["Ba", "1a", 0.5365, 0.6626, 0.6725], ["Zn", "1a", 0.3146, 0.3355, 0.9891], ["Co", "1a", 0.3155, 0.679, 0.3422], ["Co", "1a", 0.3171, 0.9796, 0.6835], ["Co", "1a", 0.8142, 0.3507, 0.6583], ["Co", "1a", 0.8163, 0.6527, 0.9999], ["Co", "1a", 0.8166, 0.993, 0.3568], ["Si", "1a", 0.2125, 0.0061, 0.3427], ["Si", "1a", 0.2133, 0.651, 0.0124], ["Si", "1a", 0.2144, 0.3363, 0.6595], ["Si", "1a", 0.7142, 0.3235, 1.0017], ["Si", "1a", 0.713, 0.6786, 0.3301], ["Si", "1a", 0.7122, 0.9928, 0.6851], ["O", "1a", 0.0346, 0.3847, 0.6042], ["O", "1a", 0.0348, 0.5921, 0.0194], ["O", "1a", 0.0352, 0.0115, 0.3995], ["O", "1a", 0.2267, 0.8569, 0.9108], ["O", "1a", 0.2235, 0.9058, 0.2366], ["O", "1a", 0.2304, 0.2321, 0.8652], ["O", "1a", 0.2734, 0.2232, 0.5771], ["O", "1a", 0.2699, 0.202, 0.2293], ["O", "1a", 0.272, 0.5695, 0.2074], ["O", "1a", 0.3061, 0.5767, 0.9074], ["O", "1a", 0.3063, 0.5156, 0.5847], ["O", "1a", 0.3095, 0.9017, 0.5184], ["O", "1a", 0.5346, 0.7378, 0.3242], ["O", "1a", 0.535, 0.9341, 0.746], ["O", "1a", 0.5348, 0.3152, 0.9537], ["O", "1a", 0.7248, 0.0979, 0.4792], ["O", "1a", 0.7291, 0.4239, 0.1075], ["O", "1a", 0.7262, 0.4726, 0.43], ["O", "1a", 0.7657, 0.1082, 0.767], ["O", "1a", 0.7752, 0.129, 0.1128], ["O", "1a", 0.7714, 0.7617, 0.1347], ["O", "1a", 0.8075, 0.7499, 0.4364], ["O", "1a", 0.8054, 0.4304, 0.8221], ["O", "1a", 0.8115, 0.8183, 0.7578]], "relaxed_in": "r²SCAN+U (U = 2.3 eV on Co)", "starting_structure": "a calculated one from the Alexandria database"}, "ground_state": {"method": "r²SCAN+U", "program": "dft", "energy_above_hull_meV_per_atom": 16, "magnetic_order": "ferrimagnetic", "kind_of_order_is_decided_in_this_method": false}, "notes_on_the_results": {"notes": ["Holes, whose edge lies at Γ: 37.1 mₑ at 17° from [11−1], 56 at 3° from [101] and 150 at 22° from [1−10], with a harmonic mean of 58. Their density-of-states mass, that of one band with both spins which would hold as many carriers as all their valleys do, is 14.7 mₑ. At the edge's own wavevector, the next band of its spin lies 0.04 eV lower. Among the states within 0.1 eV of the edge, that vertical distance falls to zero. The other spin's edge lies about 0.03 eV lower.", "The remaining notes are on the crystal's structure and ground state.", "The magnetic order is undecided, since the lowest states are too close to rank with confidence."], "on_the_method": {"known_error": "We have no test on magnets or on bands as narrow as its holes', whose masses depend strongly on the functional and the U, and whose real carriers often hop as small polarons."}}, "run_times": {"this_property": ["r²SCAN+U single point with band energies, 7 runs (42 atoms, 64 k-points, spin-polarised): from 4.0 min (bands at 61 k-points) to 9.4 min (bands at 262 k-points) on 16 vCPUs (Intel Xeon), summing to 47 min.", "BoltzTraP2, band interpolation and Boltzmann transport (42 atoms, 19 bands, 486 irreducible k-points): 12 s on 4 vCPUs (AMD EPYC).", "Together these used 12 vCPU-hours."]}}